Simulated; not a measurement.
{"property": "binding of a point defect to a dislocation", "host": "SiC", "host_structure": "zinc-blende", "dislocation": "90° Shockley partial", "burgers_vector": "1/6⟨112⟩, 1.78 Å long", "line": "⟨110⟩", "glide_plane": "{111}", "core": "Si core", "form": "glide set, with the double-period reconstruction", "defect": "N in place of Si", "series": ["Substitutes for Si, and its vacancy, at the 90° Shockley partial (Si core; double period) in 3C-SiC, by defect", "N in place of Si at the dislocations of 3C-SiC, by dislocation"], "definition": "The defect's energy in the perfect crystal less that at its best place found at the core, each over the same cell without it, so that a positive value means attraction. The defect is defined by the atoms added and removed, and may take any shape. The main value has the Fermi level at the middle of each method's own gap, and on each side the charge that HSE06 makes stable there, among those found. The cores' own bands keep their filling. The guest has left its site and is bonded to Si, as when it changes places with a neighbour, both at the core and in the perfect crystal. No start had the guest and that neighbour far apart, which may be lower still.", "cell": "A periodic cell of 576 atoms, 12.3 Å long along the line, has two straight dislocations of opposite sign, joined by a ribbon of intrinsic stacking fault. Each lies 15 Å from the nearest other, and the cell was strained to cancel its mean stress, except along the line. The two cores are chemically unlike. One dislocation takes the defect.", "method": "Plane-wave PAW DFT in our DFT code, at 0 K, with no vibrations or spin–orbit coupling. Every run has a cutoff of 330 eV (the middle of its fade, and below the program's default for many elements) and Gaussian smearing of 0.01 eV. r²SCAN relaxed the structures, at its own lattice. The values in HSE06 and a dielectric-dependent r²SCAN hybrid (15.3% exact exchange, which is 1/ε∞ in r²SCAN) are single points on those. Each supercell's energy follows our DFT code's search for lower electronic states, magnetic ones included. The reference is a perfect supercell of 576 atoms with the same length along the line. Forces are under 0.02 eV/Å, at the k-point (¼, ¼, ¼). Charged cells have Kumagai and Oba's correction, with r²SCAN's static permittivity (a mean of 9.8), and the two cells are aligned by the potential at the atoms farthest from the cores. A charge counts only where our own test finds its carriers bound to the defect, and not spread through the cell or along a core. A carrier that only a hybrid's own relaxation would trap is missed.", "search": "At the core the learned potential PET-MAD made 64 relaxations, from unlike sites and from random leaps. At each charge of the main search another learned potential relaxed 44 starts. DFT relaxed 41 structures: the lowest of those and some sites picked for their strain or bonding, and at other charges its own lowest and some with a bond opened, and some in which the guest had changed places with a neighbour, on selected bonds only. The perfect crystal was searched likewise, with 11 in DFT, some from such a change of places.", "known_errors": "This kind of calculation missed its small check against measurements. In Si, r²SCAN binds neutral O 44% and neutral B 90% more strongly than measured, and neutral Au 53% more weakly, though measurements average over sites. A weaker check of sites, mostly against images of nitride alloys, passed with 9 of 10: in eight cases in GaN, AlN and diamond (four from one experiment) r²SCAN puts the solute on the observed side of the core, as its size alone would, and in GaN it picks the dislocation that gathers more Al, but not the one that gathers more Mg. Binding energies in other hosts, and the charge levels, are unchecked. In 15 repeats, a cell with 1.8 times the atoms changed r²SCAN's binding by 0.025 eV (3%) on average, and by up to 0.08 eV (20%) for a charged dopant in GaAs. In 5, a longer line changed it by 0.016 eV (1%) on average. In 29 random cases, two searches from different seeds, one twice as wide and neither with exchanges of atoms, gave main values within 0.05 eV in 25. For a vacancy and an interstitial in SiC they differed by 0.6 and 0.7 eV (19 and 66%). In 6 cases the energy at some charge differed by over 0.1 eV, so the other charges and the levels are less sure. On 67 bindings in 14 semiconductors, r²SCAN in VASP differed by 0.024 eV (2%) on average, and at most by 0.18 eV (43%), for Cu in InP. That leaves out five in which VASP ended in another spin state, and those in which it gave no value. In 58 tests of r²SCAN, PBEsol and RPBE on small cells, these settings gave forces within 0.5% of those at 600 eV with the default cores.", "charge": {"at_the_core": 1, "in_the_perfect_crystal": 1}, "binding_energy_eV": {"r²SCAN": 2.06, "HSE06": 1.97, "dielectric-dependent r²SCAN hybrid": 2.12}, "agreement": "All find attraction. They span 0.15 eV, or 7% of their mean size.", "by_charge": {"+3": {"r²SCAN at the core": "3 Si at 1.71–1.82 Å, 0.0 μB, but not stable while the clean core is neutral, so the core itself may hold these carriers", "r²SCAN in the perfect crystal": "not calculated"}, "+2": {"r²SCAN at the core": "3 Si at 1.72–1.81 Å, 1.0 μB, but not stable while the clean core is neutral, so the core itself may hold these carriers", "r²SCAN in the perfect crystal": "not calculated"}, "+1": {"r²SCAN at the core": "3 Si at 1.72–1.80 Å, 0.0 μB", "r²SCAN in the perfect crystal": "3 Si at 1.78–1.79 Å, 0.0 μB", "binding_eV": {"r²SCAN": 2.06, "HSE06": 1.97}}, "0": {"r²SCAN at the core": "3 Si at 1.71–1.79 Å, 1.0 μB", "r²SCAN in the perfect crystal": "3 Si at 1.77 Å, 1.0 μB", "binding_eV": {"r²SCAN": 2.22, "HSE06": 2.16}}, "−1": {"r²SCAN at the core": "2 C + 1 Si at 1.53–1.77 Å, 0.0 μB, but not stable while the clean core is neutral, so the core itself may hold these carriers", "r²SCAN in the perfect crystal": "3 C at 1.56–1.57 Å, 0.0 μB, and metastable, as freeing carriers to a band gains 3.81 eV"}, "−2": {"r²SCAN at the core": "leaves electrons in a band", "r²SCAN in the perfect crystal": "not calculated"}, "−3": {"r²SCAN at the core": "leaves electrons in a band", "r²SCAN in the perfect crystal": "not calculated"}}, "charge_levels": {"about": "Transitions between the charges that count, in eV above the perfect crystal's valence edge, so with no shallow, hydrogen-like ones. HSE06 has only the charges that r²SCAN makes stable, or nearly so, in or near its gap, at the core or in the crystal. The core's are given only within the window in which the clean core stays neutral, as judged by the clean array's bands and by opening a bond to trap two carriers.", "r²SCAN": {"crystal's_gap": 1.72, "in_the_perfect_crystal": {"+1/0": 1.31}, "window": [0.52, 1.72], "at_the_core": {"+1/0": 1.15}, "binding_eV_with_the_Fermi_level_at_the_window's_ends": [2.06, 2.22]}, "HSE06": {"crystal's_gap": 2.23, "in_the_perfect_crystal": {"+1/0": 1.73}, "window": [0.64, 2.23], "at_the_core": {"+1/0": 1.54}, "binding_eV_with_the_Fermi_level_at_the_window's_ends": [1.97, 2.16]}}, "by_place": {"about": "r²SCAN's binding at each unlike place that it relaxed, with the charge +1 there and in the perfect crystal. In the crystal the guest has changed places with a neighbour, so a place where it has kept its site is omitted, unless that is the best. Where the guest has left its site, x and y are its own, and the volume is that site's.", "columns": ["x from the core's middle (Å)", "y", "the clean site's volume (% over the crystal's)", "nearest atoms", "binding (eV)"], "rows": [[-1.0, -0.1, 10.9, "3 Si at 1.72–1.80 Å", 2.06], [0.4, -0.1, 11.7, "3 Si at 1.72–1.80 Å", 1.88], [3.0, -0.1, 13.9, "3 Si at 1.75–1.82 Å", 1.88], [-3.6, -0.1, 13.0, "3 Si at 1.74–1.82 Å", 1.83], [-0.3, 2.8, 10.9, "3 Si at 1.76–1.78 Å", 1.29], [3.0, 0.1, 13.9, "1 C + 3 Si at 1.75–1.98 Å", 1.0], [-2.9, 2.5, 13.0, "1 C + 3 Si at 1.79–1.90 Å", 0.96], [-3.1, 2.6, -5.0, "3 Si at 1.76 Å", 0.65], [0.2, 0.1, 10.9, "1 C + 3 Si at 1.75–1.98 Å", 0.62]]}, "structures_in_r²SCAN": {"about": "Of the main states. Atoms are given in Å from the guest, with z along the line, and at the core y normal to {111}. The crystal's nearest neighbours are 1.89 Å apart. A Löwdin charge depends on its basis, and suits only a comparison of the two places.", "clean_core": {"period_ang": 6.16, "in_6.16_ang_of_line": {"rings_of_3_4_5_or_7_atoms": {"5": 4, "7": 8}, "atoms_without_their_four_usual_neighbours": {"Si bonded to 3 C and 1 Si": 4}}, "shortest_and_longest_bonds_ang": {"Si–C": [1.84, 2.04], "Si–Si": [2.34, 2.34]}, "least_and_greatest_bond_angle_deg": [94, 134]}, "at_the_core": {"ang_from_the_core's_middle": 1.0, "side": "level with its middle", "clean_site's_Voronoi_volume_percent_over_the_crystal's": 10.9, "clean_site's_neighbours": {"C": 3, "Si": 1}, "electron's_potential_energy_at_the_clean_site_over_the_far_atoms'_eV": 0.28, "nearest_atoms": "3 Si at 1.72–1.80 Å", "ang_off_its_site": 2.31, "host_atoms_that_moved_over_0.3_bonds": 1, "Lowdin_charge_e": -0.96, "moment_added_to_the_cell_muB": 0.0, "charge_correction_eV": 0.09, "shape": "The guest has left its site and is bonded to Si, as when it changes places with a neighbour. The clean site is the one that it has left.", "atoms": ["N 0.00 0.00 0.00", "Si 1.07 0.86 1.04", "Si -1.63 0.72 -0.11", "Si 0.56 -1.71 -0.18", "C -1.21 -2.41 -0.17", "C -2.43 0.14 1.45", "C 0.33 1.17 -2.60", "C -2.43 0.12 -1.66", "C 0.71 2.67 1.25", "C 1.39 0.12 2.76", "Si -2.13 -1.75 1.40", "C 1.67 -2.33 1.29", "C 0.68 2.47 -1.92", "C -1.86 2.61 -0.20", "Si -2.14 -1.76 -1.71", "C 1.64 -2.25 -1.69", "Si -0.16 3.25 -0.29", "Si 3.15 0.87 -0.05"]}, "in_the_perfect_crystal": {"nearest_atoms": "3 Si at 1.78–1.79 Å", "ang_off_its_site": 2.13, "host_atoms_that_moved_over_0.3_bonds": 1, "Lowdin_charge_e": -0.94, "moment_added_to_the_cell_muB": 0.0, "charge_correction_eV": 0.09, "shape": "The guest has left its site and is bonded to Si, as when it changes places with a neighbour.", "atoms": ["N 0.00 0.00 0.00", "Si 1.73 0.43 0.00", "Si -0.86 0.43 -1.50", "Si -0.86 0.43 1.50", "C 0.00 -2.60 0.00", "C -0.89 2.30 -1.54", "C -0.89 2.30 1.54", "C 1.78 2.30 0.00", "C 2.62 -0.24 -1.52", "C 2.62 -0.24 1.52", "C -2.62 -0.24 -1.51", "C -2.62 -0.24 1.52", "C 0.00 -0.24 -3.04", "C 0.00 -0.24 3.04", "C -1.52 -2.75 0.00", "C 0.76 -2.75 -1.32", "C 0.76 -2.75 1.32"]}}, "run_times": ["r²SCAN relaxation of the host alone in the dipole's cell, with a search for lower electronic states, in our DFT code (576 atoms): 19 s on one H100.", "a search of a defect's sites and shapes, with the learned potential PET-MAD, 2 runs (576 atoms): 448 to 545 s each on 16 vCPUs (AMD EPYC).", "r²SCAN relaxation of the defect in the dipole's cell, with a search for lower electronic states, in our DFT code, 41 runs (576 atoms): 19 to 95 s each on one H100.", "relaxations with a learned potential, and not DFT, 11 runs (576 atoms): 5 to 13 s each on one shared H100.", "r²SCAN relaxation of the host after the guest has left, in the dipole's cell, with a search for lower electronic states, in our DFT code, 5 runs (576 atoms): 20 to 21 s each on one H100.", "HSE06 single point of the defect in the dipole's cell, with a search for lower electronic states, in our DFT code, 4 runs (576 atoms): 29 to 32 s each on one H100.", "HSE06 single point of the host alone in the dipole's cell, with a search for lower electronic states, in our DFT code (576 atoms): 29 s on one H100.", "r²SCAN relaxation of carriers that the clean core traps, in the dipole's cell, with a search for lower electronic states, in our DFT code, 2 runs (576 atoms): 20 to 21 s each on one H100.", "HSE06 single point of carriers that the clean core traps, in the dipole's cell, with a search for lower electronic states, in our DFT code (576 atoms): 29 s on one H100.", "dielectric-dependent r²SCAN hybrid single point of the defect in the dipole's cell, with a search for lower electronic states, in our DFT code (576 atoms): 39 s on one H100.", "dielectric-dependent r²SCAN hybrid single point of the host alone in the dipole's cell, with a search for lower electronic states, in our DFT code (576 atoms): 43 s on one H100.", "r²SCAN relaxation of the host alone in the perfect supercell, with a search for lower electronic states, in our DFT code (576 atoms): 245 s on 16 vCPUs (AMD EPYC).", "r²SCAN relaxation of the defect in the perfect supercell, with a search for lower electronic states, in our DFT code, 11 runs (576 atoms): 19 to 56 s each on one H100.", "HSE06 single point of the defect in the perfect supercell, with a search for lower electronic states, in our DFT code, 2 runs (576 atoms): 33 to 43 s each on one H100.", "HSE06 single point of the host alone in the perfect supercell, with a search for lower electronic states, in our DFT code (576 atoms): 29 s on one H200.", "dielectric-dependent r²SCAN hybrid single point of the defect in the perfect supercell, with a search for lower electronic states, in our DFT code (576 atoms): 40 s on one H100.", "dielectric-dependent r²SCAN hybrid single point of the host alone in the perfect supercell, with a search for lower electronic states, in our DFT code (576 atoms): 36 s on one H200."]}